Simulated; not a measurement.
{"formula": "CaAlTaO5", "space_group": "C2/c", "property": "point defect", "of": {"defect": "Mn on Ta's site"}, "method": {"name": "r²SCAN supercell at one k-point, searched from several starting structures in PBEsol, relaxed in VASP, given its energies by single points in our DFT code, corrected for its size, and set against HSE06's band edges", "program": "VASP 6.6.1 for the supercells' structures, with our DFT code for their energies, our DFT code for the band edges and the permittivity, our DFT code for the search for higher spins, and pydefect 0.10.1 for the correction", "known_error": "Twenty-nine levels of Ti to Cu, nearly all in tetrahedral semiconductors, were 0.2 eV from measured ones on average, but both in gaps of over 3.5 eV were 0.8 too high; formation energies were 0.5 eV off for Schottky and Frenkel pairs, nearly all in halides, and a like calculation of neutral oxygen vacancies was 0.8 eV off. All those tests but the oxygen vacancies' had VASP's energies for the supercells, and not our DFT code's. For those energies the cells weren't relaxed again in our DFT code, which would usually change the energies only slightly. A capture's relaxation and emission peak are more sensitive to that."}, "notes": ["Charges from +2 to −4 were calculated, in a supercell of 80 atoms whose images lie 10.3 Å apart. There, at one mean-value k-point, away from Γ, VASP relaxed 39 defect structures with PBEsol, and then, with r²SCAN, the best at each charge that the defect held. A relaxation stops, often at its first step in the second functional, once it is predicted to gain under 4 meV more in the first or 8 meV in the second, and that gain is counted. One that runs out of steps may have up to 50 meV left. The size correction (after Kumagai and Oba) uses a static permittivity of 12 to 55 by axis.", "The remaining notes are on the crystal's structure and ground state.", "In a wide-gap oxide of Ti, V, Nb, Ta, Mo or W, the gap in r²SCAN is typically 0 to 15% below the measured edge of absorption, by our tests."], "caution": "Some of these results are doubtful; see the notes after them.", "structure": {"cell": {"a": 6.719, "b": 8.939, "c": 7.368, "beta": 114.4}, "sites": [["Ca", "4e", 0, 0.3325, 0.25], ["Al", "4e", 0, 0.6835, 0.25], ["Ta", "4a", 0, 0, 0], ["O", "4e", 0, 0.0744, 0.25], ["O", "8f", 0.1037, 0.2038, 0.6128], ["O", "8f", 0.1913, 0.4419, 0.9127]], "relaxed_in": "r²SCAN", "starting_structure": "a calculated one from the Materials Project"}, "values": {"host_band_gap_eV": 5.54, "stable_charges": null, "transition_levels": [{"charges": "+1/0", "above_valence_band_eV": null, "below_conduction_band_eV": null}, {"charges": "0/-1", "above_valence_band_eV": null, "below_conduction_band_eV": null}, {"charges": "-1/-2", "above_valence_band_eV": 3.87, "below_conduction_band_eV": 1.68}, {"charges": "-2/-3", "above_valence_band_eV": 4.65, "below_conduction_band_eV": 0.89}], "formation_energy_with_fermi_level_at_valence_band_top_eV": {"+1": 1.09, "0": 2.2, "-1": 3.34, "-2": 7.21, "-3": 11.86}, "formation_energy_with_fermi_level_in_mid_gap_eV": 0.57, "growth_for_these_energies": {"favours_the_defect": "most", "chemical_potentials_from_elements_at_0_K_eV": {"Mn": -4.03, "Ta": -8.53}, "in_equilibrium_with": ["the phases into which the crystal would decompose, in its place", "O₂ gas at 1000 K and 1 bar", "solid Al₂O₃ from the Materials Project", "solid CaTa₂O₆ from the Materials Project", "solid Ca₂AlTaO₆ from OQMD", "solid Ca₂Mn₃O₈ from the Materials Project"]}, "unpaired_electrons": {"+1": null, "0": null, "-1": 3, "-2": 4, "-3": 5}, "capture_of_a_carrier": {"charge_before": -2, "captures": "hole", "zero_phonon_line_eV": 3.87, "relaxation_energy_eV": 1.29, "mean_phonon_energy_meV": 74, "huang_rhys_factor": 17.4, "classical_barrier_to_nonradiative_capture_eV": 1.29, "emission_peak_if_radiative_eV": 2.58, "emission_width_at_300_K_eV": 0.77}}, "ground_state": {"method": "r²SCAN", "program": "our DFT code", "energy_above_hull_meV_per_atom": 7, "magnetic_order": "none"}, "notes_on_the_results": {"notes": ["Aligned by the mean electrostatic potential, HSE06's valence-band top lies 0.76 eV below r²SCAN's, and its conduction-band bottom 0.31 eV above r²SCAN's, whose gap is 4.47 eV with the supercell's settings. These values leave out spin–orbit coupling, which narrows the ground state's gap by 0.05 eV. Unless it is said below, a deep level stays put while those edges move, so its depth changes by that edge's shift.", "The formation energies and levels are from single points in our DFT code with r²SCAN, at the same k-point, on the structures that VASP relaxed: the perfect cell's and the defect's at charges of +2, +1, 0, −1, −2, −3 and −4. The elements' energies are our DFT code's too, as the chemical potentials are. The structures, the spins, the orbitals that decide which states count and the relaxation that follows a capture are VASP's. So are r²SCAN's own gap and band edges above, and the energy by which the perfect crystal traps a carrier, which therefore compares only roughly with the energies here.", "At a charge of +1, with one unpaired electron and 63% of the atoms' spin on one Mn, it has 6 O at 1.72 to 1.93 Å, where Ta had 6 O at 1.96 to 2.00 Å. At a charge of 0, with two unpaired electrons and 86% of the atoms' spin on one Mn, it has 6 O at 1.82 to 1.95 Å, where Ta had 6 O at 1.96 to 2.00 Å. At a charge of −1, with three unpaired electrons and 96% of the atoms' spin on one Mn, it has 6 O at 1.88 to 1.95 Å, where Ta had 6 O at 1.96 to 2.00 Å. At a charge of −2, with four unpaired electrons and 95% of the atoms' spin on one Mn, it has 6 O at 1.90 to 2.13 Å, where Ta had 6 O at 1.96 to 2.00 Å. At a charge of −3, with five unpaired electrons and 94% of the atoms' spin on one Mn, it has 6 O at 2.06 to 2.24 Å, where Ta had 6 O at 1.96 to 2.00 Å.", "These energies put the crystal 7 meV per atom above its competing phases of other formulas, which is within the functional's error, so it is taken as level with them, which narrows the chemical potentials' range or fixes them.", "Where a closed shell's last filled and first empty orbitals lay close in energy and were at least partly localised, our DFT code relaxed it in r²SCAN both without spin and as a triplet. For the charge of +2, where they lay 0.24 eV apart, the triplet lies 0.39 eV higher than the closed shell once the spread carriers have moved with the band edges (0.37 eV lower before). So the spin at +2 is unsure in r²SCAN. No state with opposed spins and no net moment was sought.", "For the charge of +2 the higher spin is passed over only for how its spread carriers are counted. With the true, wider gap the defect might hold them otherwise than in r²SCAN, and that spin might then be the lower. So the energy at a charge of +2 turns on that, and isn't settled. That leaves the list of stable charges unsettled.", "At a charge of −2 the defect can capture a hole from the valence-band top, which frees 3.87 eV. The atoms then move, by 2.5 amu^½ Å in mass-weighted distance, and give 1.29 eV to phonons, so the emission peaks at 2.58 eV. Of that relaxation, 0.43 eV is the correction for the cell's size, mostly for the ions' polarisation beyond it. The motion and its forces are only those within the cell. By the forces that set off that motion, the phonons' mean energy is 74 meV, and so the Huang–Rhys factor is 17. That makes the band 0.73 eV wide at half its height in the cold, and 0.77 eV at 300 K. The two states' parabolas cross 1.3 eV up, which is the classical barrier to capture without light. Any error in HSE06's gap passes into these energies. Stiff modes rule the phonons' mean energy, so the Huang–Rhys factor is a lower bound. This isn't the light of a transition within Mn's own d or f shells, which wasn't calculated. The hole is taken from its band's edge, though by this method it first traps itself in this crystal, by 1.01 eV, which would lower the zero-phonon line by as much. In our tests in GaN, this method's emission peaks were 0.15 to 0.9 eV too low.", "Where Mn has a partly filled d or f shell, its levels are less sure, since r²SCAN misplaces such a shell. The spin isn't settled, since with three unpaired electrons the charge of +1 lies only about 0.01 eV higher than with one; and with four unpaired electrons the charge of 0 lies only about 0.02 eV higher than with two.", "This method gives each carrier all of its band edge's move from r²SCAN to HSE06, or none of it, though a carrier may really take a part. Carriers that several atoms near the defect share are given none, which may leave the calculated state too low at a charge of +2, +1 and 0. So the energy at a charge of +2 turns on that, and isn't settled. That leaves the list of stable charges and the levels (+1/0) and (0/−1) unsettled.", "These numbers aren't settled, and are only for information. The charges that came out stable are +1, 0, −1, −2 and −3. With the Fermi level at the valence-band top, the formation energy came out at 1.15 eV at a charge of +2. Counted from the valence-band top, the runs put the level (+1/0) at 1.10 eV and the level (0/−1) at 1.15 eV.", "With the Fermi level at the valence-band top, the formation energy is 20.32 eV at a charge of −4. By these runs that charge is never stable, and in a larger cell the defect may not keep it.", "O₂ is taken as no richer than at 1000 K and 1 bar, and all else is at 0 K. With the Fermi level less than 2.20 eV below the conduction-band bottom its energy is below zero, so it would form until it had pushed the Fermi level back.", "By this method, the last hole at a charge of +1 is bound hardly more deeply, if at all, than one that traps itself in the perfect crystal, which gains 1.01 eV with its self-interaction avoided. So it may belong or pass to the host, and that charge may not be stable. The charge 0 is stable by only 0.02 eV, which is within this method's error, so it may not be stable at all. Only the nearest neighbours are listed, so longer bonds may be left out. In such a compound of Ta, HSE06's gap may be too wide as well as too narrow, and the levels' depths err with it. The edges' error also passes into the formation energies of charged states, and of those with a shallow or localised carrier."]}, "run_times": {"this_property": ["Our DFT code, r²SCAN single point (16 atoms, 48 k-points): 11 s on 4 vCPUs (Intel Xeon Platinum 8488C).", "Our DFT code, HSE06 single point with band energies (16 atoms, 30 k-points, bands at 2 k-points): 37 s on 16 vCPUs (AMD EPYC).", "Our DFT code, r²SCAN single point with band energies (16 atoms, 96 k-points, bands at 4 k-points): 16 s on 4 vCPUs (AMD EPYC).", "Our DFT code, r²SCAN DFPT Γ-point phonons, permittivity and Born charges with their ground state (16 atoms, 48 k-points, further k-points of its own for the field's response): 32 s on 16 vCPUs (AMD EPYC).", "pydefect, finite-size charge corrections, 43 runs: 2 to 3 s each on 4 vCPUs, summing to 1.8 min.", "Our DFT code, r²SCAN relaxation of a supercell's atoms, to compare its spins, 2 runs (80 atoms, 1 k-point): 3.0 min (2 steps) and 11 min (spin-polarised, 4 steps) on 4 vCPUs (Intel Xeon).", "Our DFT code, r²SCAN single point, 8 runs (80 atoms, 1 k-point): from 39 s (charged cell) to 83 s (spin-polarised, charged cell) on 4 vCPUs (Intel Xeon), summing to 8.3 min.", "Its runs, timed or not, include those on the perfect crystal, and any on an element, but not those behind its hull of competing phases."]}}